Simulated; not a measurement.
{"conductor": "Cu (fcc)", "space_group": "Fm-3m (225)", "shape": "a free-standing (111) film", "atoms_in_the_bare_cut's_repeat": "Cu9", "nominal_thickness_nm_at_r²SCAN's_lattice": 1.86, "series": ["The (111) films of Cu (fcc)", "Conductors' bare films of about 1.8 nm in thickness"], "about": "The ballistic conductance counts the channels that are open along the current, with the atoms at rest. It's the most that this perfect periodic structure could pass, with ideal contacts, and isn't a resistivity: a real line conducts far less once it's longer than a mean free path, and roughness can scatter its surface's states most.", "method": "Plane-wave PAW DFT in VASP, in r²SCAN, PBEsol and RPBE, at 450 eV, with the datasets Cu, about 15 Å of vacuum and no dipole correction. The structure is r²SCAN's, and in PBEsol and RPBE it's scaled evenly to that method's own bulk volume, without being relaxed again. The self-consistent run, which gives the work function, has a Gaussian smearing of 0.06 eV, and k-points that span 96 Å or more. In its fixed potential we took the bands and their slopes at 1279 k-points in r²SCAN, on a mesh that is 3 times as fine near the Fermi level. Our own script then continued each level linearly across its cell of that mesh, found the chemical potential at 300 K, and averaged the number of open channels over the electrons' energies. The bulk's values are calculated likewise, along the same direction. The nominal thickness is that of a layer that holds the conductor's atoms at the bulk's mean volume for an atom. The excess energy is at 0 K, over as much of the bulk crystal as its atoms make. 1 fΩ m² is 10⁻¹⁵ Ω m², and one quantum is 77.5 µS.", "structure_found_by": "It's a flat cut through the crystal. It keeps r²SCAN's bulk lattice along its plane, in the shortest repeat. PBEsol relaxed all its atoms, both as cut and from a shaken start with no symmetry. The shaken one ended no lower, to within 5 meV, so r²SCAN then relaxed the other. Longer repeats and other packings weren't searched, so it needn't be the lowest form, and a real film might reconstruct or break up. r²SCAN's relaxation has 0.1 eV of smearing, and k-points that span 40 Å or more. With those it also tried a start with parallel moments and one with mixed signs. No moment of 0.1 μB stayed that lowers the cell by 3 meV, so the final runs start with no spin.", "tests": "Our sums gave free electrons' exact conductance within 1% in one, two and three dimensions, but they can miscount at a node or a small gap, usually upwards, unless the mesh there is very fine. Several metals' bulk conductances are within about 1% of those that a second code, our DFT code, gave by another method, and CoSi's and CuAl2's within 3%. A finer mesh moved most tested bulks' by at most about 1%. In seven films, of Cu, Ru, Mo, NiAl, MoP, CoSi and NbAs, a cutoff of 600 eV, 5 Å more vacuum, denser k-points or a finer mesh for the bands moved r²SCAN's conductance by at most 1.1%, its excess energy by 0.4% and its work function by 0.03 eV (0.7%). ", "lab_check": "The conductance hasn't been checked against measurements. The work functions missed our check, on 24 clean faces of ten elements, in films of 1.5 nm or more, against Derry, Kern and Worth's recommended values (as arXiv:1902.07811 quotes them). On average r²SCAN's were 0.28 eV (5.9%) off, PBEsol's 0.20 eV (4.2%) and RPBE's 0.41 eV (8.7%), mostly too low, where our mark was 5%. Their changes between faces were 38 to 43% off, against a mark of 35%, though about 89% had the right sign.", "results": {"r²SCAN": {"ballistic_conductance_along": {"[10-1]": {"in_quanta_of_2e2_over_h_per_nm_of_width": 28.5, "per_area_of_the_cross_section_per_fOhm_m2": 1.19, "the_bulk's_per_fOhm_m2": 1.17, "over_the_bulk's": 1.01, "quanta_with_the_chemical_potential_shifted_by_eV": {"-0.2": 28.0, "-0.1": 28.3, "+0.1": 28.7, "+0.2": 28.8}, "conductivity_over_the_bulk's_if_all_states_had_one_lifetime": 0.954}, "[1-21]": {"in_quanta_of_2e2_over_h_per_nm_of_width": 26.5, "per_area_of_the_cross_section_per_fOhm_m2": 1.11, "the_bulk's_per_fOhm_m2": 1.13, "over_the_bulk's": 0.981, "quanta_with_the_chemical_potential_shifted_by_eV": {"-0.2": 26.0, "-0.1": 26.3, "+0.1": 26.8, "+0.2": 26.8}, "conductivity_over_the_bulk's_if_all_states_had_one_lifetime": 0.954}}, "density_of_states_at_the_chemical_potential_per_eV_and_atom_of_the_conductor": 0.294, "the_bulk's_density_of_states": 0.282, "work_function_eV": 4.85, "excess_energy_eV_per_atom": 0.118, "excess_energy_per_nominal_surface_J_m2": 1.54}, "PBEsol": {"lengths_scaled_by": 0.9966, "ballistic_conductance_along": {"[10-1]": {"in_quanta_of_2e2_over_h_per_nm_of_width": 28.6, "per_area_of_the_cross_section_per_fOhm_m2": 1.2, "the_bulk's_per_fOhm_m2": 1.18, "over_the_bulk's": 1.01, "quanta_with_the_chemical_potential_shifted_by_eV": {"-0.2": 28.1, "-0.1": 28.4, "+0.1": 28.9, "+0.2": 29.0}, "conductivity_over_the_bulk's_if_all_states_had_one_lifetime": 0.955}, "[1-21]": {"in_quanta_of_2e2_over_h_per_nm_of_width": 26.7, "per_area_of_the_cross_section_per_fOhm_m2": 1.12, "the_bulk's_per_fOhm_m2": 1.14, "over_the_bulk's": 0.981, "quanta_with_the_chemical_potential_shifted_by_eV": {"-0.2": 26.1, "-0.1": 26.4, "+0.1": 26.9, "+0.2": 27.0}, "conductivity_over_the_bulk's_if_all_states_had_one_lifetime": 0.955}}, "density_of_states_at_the_chemical_potential_per_eV_and_atom_of_the_conductor": 0.307, "the_bulk's_density_of_states": 0.295, "work_function_eV": 4.93, "excess_energy_eV_per_atom": 0.123, "excess_energy_per_nominal_surface_J_m2": 1.61}, "RPBE": {"lengths_scaled_by": 1.0272, "ballistic_conductance_along": {"[10-1]": {"in_quanta_of_2e2_over_h_per_nm_of_width": 27.9, "per_area_of_the_cross_section_per_fOhm_m2": 1.13, "the_bulk's_per_fOhm_m2": 1.12, "over_the_bulk's": 1.01, "quanta_with_the_chemical_potential_shifted_by_eV": {"-0.2": 27.2, "-0.1": 27.7, "+0.1": 28.1, "+0.2": 28.2}, "conductivity_over_the_bulk's_if_all_states_had_one_lifetime": 0.957}, "[1-21]": {"in_quanta_of_2e2_over_h_per_nm_of_width": 25.9, "per_area_of_the_cross_section_per_fOhm_m2": 1.05, "the_bulk's_per_fOhm_m2": 1.07, "over_the_bulk's": 0.981, "quanta_with_the_chemical_potential_shifted_by_eV": {"-0.2": 25.3, "-0.1": 25.7, "+0.1": 26.1, "+0.2": 26.2}, "conductivity_over_the_bulk's_if_all_states_had_one_lifetime": 0.957}}, "density_of_states_at_the_chemical_potential_per_eV_and_atom_of_the_conductor": 0.324, "the_bulk's_density_of_states": 0.309, "work_function_eV": 4.56, "excess_energy_eV_per_atom": 0.089, "excess_energy_per_nominal_surface_J_m2": 1.09}}, "agreement_on_the_conductance_per_area": {"[10-1]": {"range_across_methods_as_percent_of_their_mean": 6, "it_is": "within 3% of the bulk's in at least one method"}, "[1-21]": {"range_across_methods_as_percent_of_their_mean": 6, "it_is": "within 3% of the bulk's in at least one method"}}, "inside_the_film": {"about": "In r²SCAN. The shares of the conductance along [10-1] weigh each state by its projections on the atoms' spheres, which favour d orbitals.", "layers": 9, "spacings_of_the_top_layers_in_the_bulk_and_here_A": [[2.064, 2.05], [2.064, 2.061], [2.064, 2.067]], "percent_of_the_conductance_by_layer_from_the_top": [["Cu", 11.6], ["Cu", 10.7], ["Cu", 11.1], ["Cu", 11.0], ["Cu", 11.1], ["Cu", 11.0], ["Cu", 11.1], ["Cu", 10.7], ["Cu", 11.6]]}, "structure_in_r²SCAN": {"repeat_A": [[2.5284, 0.0, 0.0], [1.2642, 2.1896, 0.0]], "currents'_directions": {"[10-1]": [1.0, 0.0, 0.0], "[1-21]": [0.0, -1.0, 0.0]}, "atoms_A": [["Cu", 2.528, 1.46, 7.503], ["Cu", 1.264, 0.73, 9.553], ["Cu", 0.0, 0.0, 11.614], ["Cu", 2.528, 1.46, 13.681], ["Cu", 1.264, 0.73, 15.75], ["Cu", 0.0, 0.0, 17.819], ["Cu", 2.528, 1.46, 19.886], ["Cu", 1.264, 0.73, 21.947], ["Cu", 0.0, 0.0, 23.997]]}, "run_times": ["r²SCAN relaxation of a bulk crystal, in VASP (1 atoms): 18 s on 16 vCPUs (AMD EPYC).", "r²SCAN bands of a bulk crystal, in VASP (1 atoms): 175 s on 16 vCPUs (AMD EPYC).", "PBEsol relaxation of a bulk crystal, in VASP, 2 runs (1 atoms): 5 to 10 s each on 16 vCPUs (AMD EPYC).", "PBEsol bands of a bulk crystal, in VASP (1 atoms): 83 s on 16 vCPUs (AMD EPYC).", "RPBE relaxation of a bulk crystal, in VASP, 2 runs (1 atoms): 6 to 14 s each on 16 vCPUs (AMD EPYC).", "RPBE bands of a bulk crystal, in VASP (1 atoms): 78 s on 16 vCPUs (AMD EPYC).", "PBEsol relaxation of a film, in VASP, 2 runs (9 atoms): 70 to 365 s each on 16 vCPUs (AMD EPYC).", "r²SCAN relaxation of a film, in VASP (9 atoms): 496 s on 16 vCPUs (AMD EPYC).", "r²SCAN single point of a film, in VASP, 2 runs (9 atoms): 190 to 337 s each on 16 vCPUs (AMD EPYC).", "r²SCAN bands of a film, in VASP (9 atoms): 4,190 s on 16 vCPUs (Intel Xeon).", "r²SCAN single point of a bulk crystal, in VASP (1 atoms): 161 s on 16 vCPUs (AMD EPYC).", "PBEsol bands of a film, in VASP (9 atoms): 1,472 s on 16 vCPUs (AMD EPYC).", "PBEsol single point of a bulk crystal, in VASP (1 atoms): 61 s on 16 vCPUs (AMD EPYC).", "RPBE bands of a film, in VASP (9 atoms): 1,842 s on 16 vCPUs (AMD EPYC).", "RPBE single point of a bulk crystal, in VASP (1 atoms): 91 s on 16 vCPUs (AMD EPYC)."]}